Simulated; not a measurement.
{"formula": "InPuO4(OH)2", "space_group": "P-1", "property": "magnetic ground state among collinear orders", "method": {"name": "r²SCAN+U (U = 1 eV on Pu)", "program": "dft", "known_error": "Our tests don't give its error for the magnetic order of a compound of Np or Pu, and it can choose the wrong order, or give one to a crystal that really has none."}, "notes": ["The moments are spins alone, and a site's is that within a sphere whose radius is about 0.4 of its atom's shortest bond.", "A label such as O2 counts that element's sites, in the structure's order.", "The values with spin–orbit coupling rest on a further run, with no atom moved and the spins started along c. All the others leave it out. A small change in an actinide's spin doesn't show that the coupling matters little.", "The moments on plutonium are the spins alone, without the orbital moment, which opposes the spin and is usually as large or larger. The real moments on plutonium, and their order, may be quite different, or they may vanish.", "With spin–orbit coupling a gap in r²SCAN+U is usually too narrow, so it needn't be nearer the real one than the gap without."], "caution": "Some of these results are doubtful; see the notes after them.", "values": {"magnetic_order": "antiferromagnetic", "kind_of_order_is_decided_in_this_method": true, "net_moment_μB_per_formula_unit": 0.0, "site_moments_μB": {"Pu": [1.04, -1.04], "O2": [0.06, -0.06], "O3": [0.06, -0.06]}, "with_spin_orbit": {"sizes_of_spin_moments_μB": {"Pu": 0.97}}, "without_it_on_the_same_k_points": {"sizes_of_spin_moments_μB": {"Pu": 1.04}}, "list_of_orders": [{"order": "the ground state's order (spins opposed in none of the Pu–Pu pairs at 5.04 Å, none at 5.17 Å and all at 5.65 Å)", "energy_meV_per_magnetic_atom": -0.7}, {"order": "spins opposed in none of the Pu–Pu pairs at 5.04 Å, all at 5.17 Å and all at 5.65 Å", "energy_meV_per_magnetic_atom": -0.6}, {"order": "spins opposed in all of the Pu–Pu pairs at 5.04 Å, all at 5.17 Å and none at 5.65 Å", "energy_meV_per_magnetic_atom": -0.5}, {"order": "spins opposed in all of the Pu–Pu pairs at 5.04 Å, none at 5.17 Å and all at 5.65 Å", "energy_meV_per_magnetic_atom": -0.3}, {"order": "parallel spins", "energy_meV_per_magnetic_atom": 0}]}, "structure": {"cell": {"a": 5.039, "b": 5.167, "c": 5.654, "alpha": 63.05, "beta": 67.77, "gamma": 64.72}, "sites": [["In", "1a", 0, 0, 0], ["Pu", "1h", 0.5, 0.5, 0.5], ["O", "2i", 0.0806, 0.7575, 0.7566], ["O", "2i", 0.2663, 0.5799, 0.2686], ["O", "2i", 0.4002, 0.1391, 0.7312], ["H", "2i", 0.1045, 0.2569, 0.2442]], "relaxed_in": "r²SCAN+U (U = 1 eV on Pu)", "starting_structure": "a calculated one from the Alexandria database"}, "ground_state": {"method": "r²SCAN+U", "program": "dft", "energy_above_hull_meV_per_atom": 143}, "notes_on_the_results": {"notes": ["By their coarse meshes of k-points, the list's energies can be several meV off.", "The lowest orders that were compared lie within 1 meV per magnetic atom of each other, so in this method the crystal would order only below about 10 K, if at all, unless other pairs of spins couple more strongly.", "Spins are parallel out to 5.46 Å, and opposed in all of the Pu–Pu pairs at 5.65 Å and in all at 5.67 Å. The spins form alternating (001) layers, 4.9 Å apart.", "This is the lowest state found from nine collinear starts. The list's distances and energies, per Pu, are from rougher runs with fewer k-points, on the structure relaxed from parallel spins. With the full k-points, and relaxed only where that promised a gain, this state lies 0.6 meV per Pu below parallel spins. Relaxing this order promised next to no gain, so its structure is the one to which the parallel start relaxed. The list leaves out further states, from −0.3 up.", "The electrons with a U may settle in several states, and this is the lowest that a search found in this cell."]}}